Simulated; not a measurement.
{"formula": "C6H6As2Cl4N2", "space_group": "P-1", "property": "effective masses", "method": {"name": "r²SCAN+rVV10 without spin–orbit coupling or phonons, as the bare bands' conductivity masses, averaged over each edge's carriers at 300 K", "program": "The DFT code and BoltzTraP2 26.3.1"}, "notes": ["A carrier's mass is the harmonic mean over directions.", "The distance to the next band is the least at one k-point, among the states within 0.1 eV of the edge.", "Values are capped at 50 mₑ. A heavier mass is only rough, and the interpolation's noise can make it far too light.", "Coordinates of k are in the reciprocal axes of the conventional cell.", "The remaining notes are on the crystal's structure and ground state.", "In a crystal of molecules, the gap in r²SCAN+rVV10 was typically 35 to 45% narrower than by G₀W₀ in our tests."], "caution": "Some of these results are doubtful; see the notes after them.", "structure": {"cell": {"a": 7.845, "b": 8.098, "c": 10.556, "alpha": 68.22, "beta": 68.71, "gamma": 80.01}, "sites": [["C", "2i", 0.095, 0.2325, 0.1938], ["C", "2i", 0.1191, 0.2222, 0.3207], ["C", "2i", 0.1699, 0.1012, 0.1315], ["C", "2i", 0.2177, 0.0768, 0.387], ["C", "2i", 0.2529, 0.0566, 0.5218], ["C", "2i", 0.2669, 0.9608, 0.2033], ["H", "2i", 0.0163, 0.3442, 0.1427], ["H", "2i", 0.0598, 0.3238, 0.3699], ["H", "2i", 0.1389, 0.1141, 0.5915], ["H", "2i", 0.1534, 0.1083, 0.0325], ["H", "2i", 0.2757, 0.9168, 0.5808], ["H", "2i", 0.3748, 0.1279, 0.4944], ["As", "2i", 0.3068, 0.6893, 0.0725], ["As", "2i", 0.4838, 0.7083, 0.3033], ["N", "2i", 0.2854, 0.9493, 0.3277], ["N", "2i", 0.3655, 0.8181, 0.1617], ["Cl", "2i", 0.0051, 0.6949, 0.1806], ["Cl", "2i", 0.2647, 0.5326, 0.4753], ["Cl", "2i", 0.3036, 0.9075, 0.8691], ["Cl", "2i", 0.3814, 0.5089, 0.8014]], "relaxed_in": "r²SCAN+rVV10", "starting_structure": "a measured one from the Crystallography Open Database"}, "values": {"electron_mass_mₑ": 1.5, "electron_masses_by_direction_mₑ": {"at 5° from [11−1]": 0.76, "at 27° from a": 2.3, "at 7° from [011]": 4.0}, "electron_density_of_states_mass_mₑ": 1.7, "effective_density_of_conduction_states_at_300_K_per_cm3": 5.7e+19, "conduction_bottom_at": "zone-boundary point k = (0.5, 0.5, 0.5)", "distance_to_the_next_conduction_band_eV": 0.16, "hole_mass_mₑ": 5.5, "hole_masses_by_direction_mₑ": {"along [10−1]": 1.9, "at 19° from [110]": "over 50", "at 11° from [1−11]": "over 50"}, "hole_density_of_states_mass_mₑ": 9.1, "effective_density_of_valence_states_at_300_K_per_cm3": 6.9e+20, "valence_top_at": "zone-boundary point k = (0.5, 0.5, 0)", "distance_to_the_next_valence_band_eV": 0.09}, "ground_state": {"method": "r²SCAN+rVV10", "program": "dft", "energy_above_hull_meV_per_atom": 206, "magnetic_order": "none"}, "notes_on_the_results": {"notes": ["Holes, whose edge lies at the zone-boundary point k = (0.5, 0.5, 0): 1.90 mₑ along [10−1], 73 at 19° from [110] and 200 at 11° from [1−11], with a harmonic mean of 5.52. Their density-of-states mass, with all bands and valleys, is 9.10 mₑ. At the edge's own wavevector, the next band lies 0.26 eV lower. Among the states within 0.1 eV of the edge, that vertical distance falls to about 0.09 eV.", "The remaining notes are on the crystal's structure and ground state.", "Its volume ends 6% smaller than in the measured structure from which it began. The calculation leaves out thermal and zero-point expansion."], "on_the_method": {"known_error": "We have no test on crystals of molecules or on bands as narrow as its holes', whose masses depend strongly on the functional, and whose real carriers often hop as small polarons."}}, "run_times": {"this_property": ["r²SCAN+rVV10 single point with band energies, 5 runs (40 atoms, 18 k-points): from 22 s (bands at 51 k-points) to 57 s (bands at 320 k-points) on 16 vCPUs, summing to 2.9 min.", "BoltzTraP2, band interpolation and Boltzmann transport (40 atoms, 5 bands, 571 irreducible k-points): 6 s on 4 vCPUs (AMD EPYC).", "Together these used 47 vCPU-minutes."]}}